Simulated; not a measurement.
{"formula": "CsNaPbCl6", "space_group": "P312", "property": "electric field gradients and quadrupole couplings", "method": {"name": "r²SCAN+rVV10", "program": "dft", "known_error": "In our tests on 74 crystals, 83 quadrupole couplings of various elements lay typically 10% from the measured ones, and within 25% four times in five, though small ones can be far off."}, "notes": ["The gradients are for atoms at rest. Vzz is the tensor's principal value of largest size. A coupling is the size of eQVzz/h, for the isotope's tabulated quadrupole moment Q (Stone, IAEA, INDC(NDS)-0833, 2021).", "Spin–orbit coupling is left out, which can move the gradients at and beside Pb. In our tests it moved some heavy elements' by next to nothing, and Bi's in Bi₂Se₃ by over half.", "We haven't compared a gradient at Pb with measurement, so the known error doesn't cover it.", "The remaining notes are on the crystal's structure and ground state.", "The gap of a halide in r²SCAN+rVV10 is typically 25 to 35% too narrow, by our tests."], "structure": {"cell": {"a": 6.918, "c": 7.555}, "sites": [["Cs", "1a", 0, 0, 0], ["Na", "1d", "1/3", "2/3", 0.5], ["Pb", "1f", "2/3", "1/3", 0.5], ["Cl", "6l", 0.3792, 0.0235, 0.6963]], "relaxed_in": "r²SCAN+rVV10", "starting_structure": "a calculated one from the Alexandria database"}, "values": {"sites": {"Cs": {"Vzz_1e21_V_per_m2": -5.06, "asymmetry": 0.0, "isotope": "133Cs", "quadrupole_coupling_size_MHz": 0.419, "highest_NQR_line_MHz": 0.09}, "Na": {"Vzz_1e21_V_per_m2": 0.23, "asymmetry": 0.0, "isotope": "23Na", "quadrupole_coupling_size_MHz": 0.58, "highest_NQR_line_MHz": 0.29}, "Pb": {"Vzz_1e21_V_per_m2": -1.01, "asymmetry": 0.0}, "Cl": {"Vzz_1e21_V_per_m2": 18.9, "asymmetry": 0.11, "Vzz_axis": "towards a neighbouring Pb", "isotope": "35Cl", "quadrupole_coupling_size_MHz": 37.4, "highest_NQR_line_MHz": 18.7}}}, "ground_state": {"method": "r²SCAN+rVV10", "program": "dft", "energy_above_hull_meV_per_atom": 69, "magnetic_order": "none"}, "notes_on_the_results": {"notes": ["Among the atoms of Cl, Vzz lies along 6 different directions.", "By Löwdin's projections, Cl's p orbital along the axis of Vzz holds 1.59 electrons, and the two across it 1.93 each on average. These counts move charge from anions to cations, so they compare only between sites with like neighbours, and to about 0.03 electron. In our tests such counts followed large changes of a gradient, but not always those of about 10%."]}, "run_times": {"this_property": ["r²SCAN+rVV10 single point with electric field gradients (9 atoms, 150 k-points): 35 s on 4 vCPUs (Intel Xeon).", "r²SCAN+rVV10 single point (9 atoms, 150 k-points): 45 s on 4 vCPUs (Intel Xeon).", "Together these used 5.3 vCPU-minutes."]}}